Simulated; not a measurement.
{"formula": "Ba3CaPdO6", "space_group": "R-3c", "property": "electronic permittivity and Born charges", "method": {"name": "HSE06 perturbation theory, with the ions held, on the structure from r²SCAN", "program": "dft", "known_error": "In our tests of HSE06 on 19 crystals without moments, the electronic permittivity was typically 2% from the measured one, and at worst 35% too low."}, "notes": ["The indices and the reflectance, at normal incidence, hold well below the gap and above the vibrations, and the polarisability is by Clausius and Mossotti's relation. A single permittivity is a mean over directions, and the single index and the reflectance follow from the mean electronic permittivity. The principal indices are listed lowest first, and the birefringence is their spread.", "Tensors have x along a and y in the plane of a and b, and a Born tensor is that of the atom at its site's listed position, with a row for each direction of the field.", "The structure's stability wasn't tested in HSE06.", "The remaining notes are on the crystal's structure and ground state.", "In our tests on compounds of Rh, Ir, Pd, Pt or Au with oxygen or a halogen, the gap in r²SCAN was typically 30 to 50% narrower than HSE06's, which may itself be too wide."], "values": {"electronic_permittivity": 4.5, "refractive_index": 2.12, "principal_refractive_indices": [2.108, 2.108, 2.147], "birefringence": 0.038, "reflectance_below_the_gap": 0.129, "electronic_polarisability_Å3_per_formula_unit": 22.8, "electronic_permittivity_tensor": [[4.45, 0, 0], [0, 4.45, 0], [0, 0, 4.61]], "born_charges_e": [{"site": "Ba", "mean": 2.85, "tensor": [[2.86, 0, 0], [0, 3.23, 0.59], [0, 0.54, 2.45]]}, {"site": "Ca", "mean": 2.22, "tensor": [[1.43, 0, 0], [0, 1.43, 0], [0, 0, 3.8]]}, {"site": "Pd", "mean": 2.54, "tensor": [[2.42, 0.07, 0], [-0.07, 2.42, 0], [0, 0, 2.8]]}, {"site": "O", "mean": -2.22, "tensor": [[-1.86, 0.47, -0.3], [0.31, -2.46, 0.64], [-0.34, 0.72, -2.32]]}]}, "structure": {"cell": {"a": 10.237, "c": 11.727}, "sites": [["Ba", "18e", 0.3635, 0, 0.25], ["Ca", "6a", 0, 0, 0.25], ["Pd", "6b", 0, 0, 0], ["O", "36f", 0.0181, 0.1684, 0.3935]], "relaxed_in": "r²SCAN", "starting_structure": "a guess, made by putting other elements into another crystal's structure, and relaxing or resizing it with learned potentials"}, "ground_state": {"method": "r²SCAN", "program": "dft", "energy_above_hull_meV_per_atom": 0, "magnetic_order": "none"}, "run_times": {"this_property": ["HSE06 single point (22 atoms, 3×3×3 k-mesh): 21 s on 16 vCPUs (AMD EPYC).", "HSE06 DFPT permittivity and Born charges with their ground state (22 atoms, 3×3×3 k-mesh, further k-points of its own for the field's response): 69 s on 32 vCPUs (Intel Xeon).", "Together these used 42 vCPU-minutes."]}}